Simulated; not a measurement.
{"guest": "Pt", "face": "NiAl(100)", "about": "Pt in place of Al, from the face inwards. That bears on whether it gathers at the face of a growing film of NiAl, or is buried in it. The face was cut from the crystal with a = 2.88 Å, with Al outermost.", "method": "Plane-wave PAW DFT in VASP 6.6.1, with its usual datasets at 450 eV. rev-vdW-DF2 made the structures, from the proposals of the learned potential PET-MAD. RPBE, BEEF-vdW and r²SCAN+rVV10 are single points on those, with all lengths scaled to each one's own lattice. The face is an ideal one, in a small cell with no other defect, and energies are electronic unless they say otherwise. The slab is Al40Ni32, 11.5 Å thick with its lowest 24 atoms held, in a cell of 0.66 nm² by 25 Å. Its k-mesh is 3×3 for structures and 4×4 shifted for energies, which are extrapolated from a Gaussian smearing of 0.2 eV, and have a dipole correction. The slab's runs have no spin, and each state was tested for a magnet from one start in rev-vdW-DF2. Against rev-vdW-DF2's, lengths are +1.3% in RPBE, +0.7% in BEEF-vdW, -0.7% in r²SCAN+rVV10. The guest is counted from solid Pt, and the atom that it replaces from solid Al, which needn't be in equilibrium with this compound.", "search": "One Al atom was replaced in each of 3 of its planes. At each site, PET-MAD relaxed 32 starts up to 1.5 Å off the site, and DFT the lowest one or two that stayed within 2.4 Å of it and left the other atoms on theirs. Any structure in which whole planes of the film had slid was set aside, even if lower, since these values are for the unfaulted film. The guest may be lower between the atoms, on top of the face, or where a neighbour has filled the site, none of which is sought here, and nor is any barrier.", "known_errors": ["Our check against measurements, mostly quoted ones, had only lone atoms in pure metals, with no halogen and only two on a lattice site. It added the interstitials' zero-point energies. For the deepest H's energy against the enthalpy of solution in the bulk, in 14 cases (H), rev-vdW-DF2 was off by a mean 0.11 eV (24% of their mean size), and by 21% in the changes between them, which met our mark. The first figure is 42% in RPBE, 52% in BEEF-vdW and 23% in r²SCAN+rVV10. For the face's state against the deepest, beside the enthalpy of segregation, in 15 cases (C, S, Si and H), rev-vdW-DF2 was off by a mean 0.29 eV (23% of their mean size), and by 56% in the changes between them, which missed our mark. The first figure is 25% in RPBE, 25% in BEEF-vdW and 30% in r²SCAN+rVV10. Those on a lattice site were off by 0.70 eV (50%) and 0.75 eV (79%), against measurements that we had marked beforehand as weak.", "In random samples, the differences between a case's states and tops moved by a mean 0.01 eV (1% of their mean size) and at most 0.10 eV, in 174 cases, with two more k-points each way in rev-vdW-DF2. Lone atoms' formation energies then moved by a mean 0.01 eV (1% of their mean size) and at most 0.14 eV, in 171 cases. The Bader charges' grid wasn't tested.", "Our DFT code, a second code with its own datasets, differed on the energies between states and tops by a mean 0.02 eV (1% of their mean size) and at most 0.14 eV, in 122 cases, and in r²SCAN+rVV10 by a mean 0.02 eV (1% of their mean size) and at most 0.15 eV, in 122 cases. It didn't repeat the formation energies.", "On lattice sites, a larger slab moved those differences in rev-vdW-DF2 by a mean 0.11 eV (13% of their mean size) and at most 0.53 eV, in 18 cases, and the formation energies by a mean 0.09 eV (5% of their mean size) and at most 0.59 eV, in 20 cases.", "Between the atoms, a larger slab moved those differences in rev-vdW-DF2 by a mean 0.08 eV (4% of their mean size) and at most 0.37 eV, in 9 cases, and the formation energies by a mean 0.05 eV (4% of their mean size) and at most 0.20 eV, in 9 cases.", "With three times the starts, on the same potential, 1 of 119 states and 1 of 15 tops were new or over 0.05 eV lower."], "sites": [{"site_under_the_outermost_atoms_Å": 0.0, "the_guest_lies": "in the site", "formation_energy_eV": {"rev-vdW-DF2": -0.8, "RPBE": -0.94, "BEEF-vdW": -0.88, "r²SCAN+rVV10": -0.79, "range": "0.15 eV, 18% of their mean size", "signs": "agree"}, "energy_over_that_at_5.7_Å_eV": {"rev-vdW-DF2": -1.47, "RPBE": -1.58, "BEEF-vdW": -1.62, "r²SCAN+rVV10": -1.64, "range": "0.17 eV, 11% of their mean size", "signs": "agree"}, "in_rev-vdW-DF2": {"move_off_the_site_Å": 0.05, "height_over_the_clean_face's_outermost_atoms_Å": 0.05, "nearest_neighbours_Å": {"Al": [2.64, 2.64, 2.64, 2.64, 2.8], "Ni": [2.65, 2.65, 2.65, 2.65]}, "bader_charge_e": -1.66, "largest_move_of_a_film_atom_Å": 0.24, "it_and_its_neighbours_Å": "Pt 0.00 0.00 0.05; Al -1.87 -1.87 0.03; Al -1.87 1.87 0.03; Al 1.87 -1.87 0.03; Al 1.87 1.87 0.03; Ni 2.15 0.00 -1.51; Ni 0.00 2.15 -1.51; Ni -2.15 0.00 -1.50; Ni 0.00 -2.15 -1.50; Al 0.00 0.00 -2.76"}}, {"site_under_the_outermost_atoms_Å": 2.9, "the_guest_lies": "in the site", "formation_energy_eV": {"rev-vdW-DF2": 0.07, "RPBE": 0.03, "BEEF-vdW": 0.15, "r²SCAN+rVV10": 0.25, "range": "0.22 eV, 176% of their mean size", "signs": "too near zero to tell"}, "energy_over_that_at_5.7_Å_eV": {"rev-vdW-DF2": -0.6, "RPBE": -0.6, "BEEF-vdW": -0.59, "r²SCAN+rVV10": -0.6, "range": "0.01 eV, 2% of their mean size", "signs": "agree"}, "in_rev-vdW-DF2": {"move_off_the_site_Å": 0.11, "height_over_the_clean_face's_outermost_atoms_Å": -2.74, "nearest_neighbours_Å": {"Al": [2.57, 2.67, 2.67, 2.81, 2.82, 2.91], "Ni": [2.66, 2.66, 2.66, 2.66, 2.72, 2.72, 2.72, 2.72]}, "bader_charge_e": -1.45, "largest_move_of_a_film_atom_Å": 0.32, "it_and_its_neighbours_Å": "Pt 0.00 0.00 -2.74; Al 0.00 0.00 -0.18; Ni 2.11 0.04 -4.37; Ni 0.04 2.11 -4.37; Ni -2.11 -0.04 -4.37; Ni -0.04 -2.11 -4.37; Al 1.89 -1.89 -2.82; Al -1.89 1.89 -2.82; Ni -2.18 -0.16 -1.13; Ni -0.16 -2.18 -1.13; Ni 0.16 2.18 -1.12; Ni 2.18 0.16 -1.13; Al 1.99 1.99 -2.82; Al -1.99 -1.99 -2.82; Al 0.00 0.00 -5.65"}}, {"site_under_the_outermost_atoms_Å": 5.7, "the_guest_lies": "in the site", "formation_energy_eV": {"rev-vdW-DF2": 0.67, "RPBE": 0.64, "BEEF-vdW": 0.74, "r²SCAN+rVV10": 0.84, "range": "0.20 eV, 28% of their mean size", "signs": "agree"}, "in_rev-vdW-DF2": {"move_off_the_site_Å": 0.06, "height_over_the_clean_face's_outermost_atoms_Å": -5.66, "nearest_neighbours_Å": {"Ni": [2.6, 2.6, 2.6, 2.6, 2.61, 2.61, 2.61, 2.61], "Al": [2.74, 2.79, 2.79, 2.79, 2.79, 2.94]}, "bader_charge_e": -1.27, "largest_move_of_a_film_atom_Å": 0.16, "it_and_its_neighbours_Å": "Pt 0.00 0.00 -5.66; Ni 2.10 0.00 -7.20; Ni -2.10 0.00 -7.20; Ni 0.00 2.10 -7.20; Ni 0.00 -2.10 -7.20; Ni -2.15 0.00 -4.19; Ni 2.15 0.00 -4.19; Ni 0.00 -2.15 -4.19; Ni 0.00 2.15 -4.19; Al 0.00 0.00 -2.92; Al 1.97 -1.97 -5.70; Al -1.97 -1.97 -5.70; Al -1.97 1.98 -5.70; Al 1.97 1.98 -5.70; Al 0.00 0.00 -8.60"}}], "doubts": ["Some of these results are doubtful; see the notes after them."], "notes_on_the_results": {"doubts": ["The clean slab may be a magnet, as its test with spin gave no usable energy."]}, "run_times": ["rev-vdW-DF2 single points on a crystal at several volumes in VASP, 3 runs (1 to 2 atoms): 353 to 381 s each on 16 vCPUs (AMD EPYC, Intel Xeon).", "RPBE single points on a crystal at several volumes in VASP, 3 runs (1 to 2 atoms): 19 to 28 s each on 16 vCPUs (AMD EPYC).", "BEEF-vdW single points on a crystal at several volumes in VASP, 3 runs (1 to 2 atoms): 347 to 467 s each on 16 vCPUs (AMD EPYC).", "r²SCAN+rVV10 single points on a crystal at several volumes in VASP, 3 runs (1 to 2 atoms): 86 to 132 s each on 16 vCPUs (AMD EPYC).", "a search with the learned potential PET-MAD, 4 runs (72 atoms): 48 to 77 s each on 16 vCPUs (AMD EPYC, Intel Xeon).", "rev-vdW-DF2 relaxation of a slab in VASP, with the learned potential PET-MAD choosing the steps, 5 runs (72 atoms): 341 to 1,191 s each on 16 vCPUs (AMD EPYC, Intel Xeon).", "rev-vdW-DF2 single point on a slab in VASP, with Bader's charges by critic2, 4 runs (72 atoms): 320 to 584 s each on 16 vCPUs (AMD EPYC, Intel Xeon).", "RPBE, BEEF-vdW and r²SCAN+rVV10 single points on a slab in VASP, 4 runs (72 atoms): 1,657 to 2,368 s each on 16 vCPUs (AMD EPYC, Intel Xeon).", "rev-vdW-DF2 test for spin in VASP, 4 runs (72 atoms): 5,121 to 10,515 s each on 16 vCPUs (AMD EPYC, Intel Xeon)."]}